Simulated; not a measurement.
{"formula": "K3YV2O8", "space_group": "P-3m1", "property": "electric field gradients and quadrupole couplings", "method": {"name": "r²SCAN", "program": "dft", "known_error": "In our tests on 74 crystals, 83 quadrupole couplings of various elements lay typically 10% from the measured ones, and within 25% four times in five, though small ones can be far off."}, "notes": ["The gradients are for atoms at rest. Vzz is the tensor's principal value of largest size. A coupling is the size of eQVzz/h, for the isotope's tabulated quadrupole moment Q (Stone, IAEA, INDC(NDS)-0833, 2021). A site's number counts its element's sites in the structure's order.", "The remaining notes are on the crystal's structure and ground state.", "A real form can lie above another if it is made at high pressure or temperature. DFT can also misrank two forms, as r²SCAN puts rutile above anatase, and hcp Co above bcc.", "In a chromate or an alkali metal's vanadate, the gap in r²SCAN can be too wide, as four were by 15 to 23% in our tests."], "caution": "Some of these results are doubtful; see the notes after them.", "values": {"sites": {"K1": {"Vzz_1e21_V_per_m2": -1.37, "asymmetry": 0.0, "isotope": "39K", "quadrupole_coupling_size_MHz": 2.0, "highest_NQR_line_MHz": 1.0}, "K2": {"Vzz_1e21_V_per_m2": -0.82, "asymmetry": 0.0, "isotope": "39K", "quadrupole_coupling_size_MHz": 1.2, "highest_NQR_line_MHz": 0.6}, "Y": {"Vzz_1e21_V_per_m2": -2.76, "asymmetry": 0.0}, "V": {"Vzz_1e21_V_per_m2": -2.78, "asymmetry": 0.0, "Vzz_axis": "along c (towards a neighbouring O)", "isotope": "51V", "quadrupole_coupling_size_MHz": 3.5, "highest_NQR_line_MHz": 0.75}, "O1": {"Vzz_1e21_V_per_m2": 0.31, "asymmetry": 0.0, "isotope": "17O", "quadrupole_coupling_size_MHz": 0.192, "highest_NQR_line_MHz": 0.058}, "O2": {"Vzz_1e21_V_per_m2": -1.88, "asymmetry": 0.85, "isotope": "17O", "quadrupole_coupling_size_MHz": 1.16, "highest_NQR_line_MHz": 0.315}}}, "structure": {"cell": {"a": 5.919, "c": 7.523}, "sites": [["K", "1a", 0, 0, 0], ["K", "2d", "1/3", "2/3", 0.3178], ["Y", "1b", 0, 0, 0.5], ["V", "2d", "1/3", "2/3", 0.7608], ["O", "2d", "1/3", "2/3", 0.9794], ["O", "6i", 0.1751, 0.8249, 0.679]], "relaxed_in": "r²SCAN", "starting_structure": "a measured one from the Crystallography Open Database"}, "ground_state": {"method": "r²SCAN", "program": "dft", "energy_above_hull_meV_per_atom": 6, "magnetic_order": "none"}, "notes_on_the_results": {"notes": ["By Löwdin's projections, V's d orbitals hold 3.32 electrons, and dxy + dx²−y² − (dxz + dyz)/2 − dz² is −0.16, with z along the axis of Vzz. These counts move charge from anions to cations, so they compare only between sites with like neighbours, and to about 0.03 electron. A positive imbalance makes Vzz more positive, but uneven p orbitals, which aren't counted, often outweigh it.", "Where the asymmetry is near 1, Vzz's sign and axis say little.", "The remaining notes are on the crystal's structure and ground state.", "The crystal lies 6 meV per atom above another structure of this formula, one built by analogy with a form of K₃NdV₂O₈, in space group P2_1/m."]}, "run_times": {"this_property": ["r²SCAN single point with electric field gradients (14 atoms, 240 k-points): 9 s on 4 vCPUs (AMD EPYC).", "r²SCAN single point (14 atoms, 240 k-points): 12 s on 4 vCPUs (AMD EPYC).", "Together these used 84 vCPU-seconds."]}}